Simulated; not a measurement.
{"formula": "Li2TeS3", "space_group": "P2_1/c", "property": "dielectric response", "method": {"name": "r²SCAN perturbation theory, at 0 K", "program": "dft", "known_error": "In our tests against measurements, in r²SCAN, electronic permittivities of main-group and closed-shell compounds were typically 4% too high (65 crystals), and static ones under 20 were 4% off (85, mostly measured at room temperature)."}, "notes": ["In our tests on crystals that have gaps under 1.5 eV and no Pb or Bi, the electronic permittivity was up to 40% off.", "The indices and the reflectance, at normal incidence, hold well below the gap and above the vibrations, and the polarisability is by Clausius and Mossotti's relation. A single permittivity is a mean over directions, and the single index and the reflectance follow from the mean electronic permittivity. The principal indices are listed lowest first, and the birefringence is their spread.", "Tensors have x along a and y in the plane of a and b, and a Born tensor is that of the atom at its site's listed position, with a row for each direction of the field. An element's sites are numbered in the structure's order.", "The listed frequencies are harmonic, at Γ and transverse, with each degenerate set given once. Stability away from Γ wasn't calculated.", "The values leave out spin–orbit coupling.", "The remaining notes are on the crystal's structure and ground state.", "The gap in r²SCAN is typically 20 to 30% too narrow, by our tests."], "caution": "Some of these results are doubtful; see the notes after them.", "values": {"static_permittivity": 15.5, "electronic_permittivity": 6.88, "ionic_permittivity": 8.62, "refractive_index": 2.62, "principal_refractive_indices": [2.46, 2.57, 2.827], "birefringence": 0.367, "reflectance_below_the_gap": 0.201, "electronic_polarisability_Å3_per_formula_unit": 19.6, "static_permittivity_tensor": [[16.5, 0, 2.0], [0, 15.6, 0], [2.0, 0, 14.4]], "electronic_permittivity_tensor": [[7.62, 0, 0.77], [0, 6.6, 0], [0.77, 0, 6.43]], "born_charges_e": [{"site": "Li1", "mean": 1.17, "tensor": [[1.2, -0.09, -0.08], [-0.01, 1.06, -0.06], [-0.03, 0.03, 1.27]]}, {"site": "Li2", "mean": 1.28, "tensor": [[1.21, 0.01, -0.01], [-0.01, 1.5, 0.19], [0, -0.12, 1.14]]}, {"site": "Te", "mean": 3.33, "tensor": [[3.11, -0.11, 1.0], [-0.48, 3.63, 0.26], [0.84, -0.28, 3.26]]}, {"site": "S1", "mean": -1.99, "tensor": [[-1.4, 0.37, -0.37], [0.19, -2.44, 0.68], [-0.21, 0.92, -2.13]]}, {"site": "S2", "mean": -1.66, "tensor": [[-1.12, 0.24, -0.24], [-0.06, -2.12, 0.95], [0.06, 0.6, -1.75]]}, {"site": "S3", "mean": -2.14, "tensor": [[-3.0, 0.14, -0.29], [-0.14, -1.63, -0.2], [-0.66, -0.35, -1.79]]}], "infrared_active_frequencies_cm-1": [60, 66, 82, 95, 104, 112, 124, 130, 134, 151, 154, 157, 164, 166, 169, 174, 183, 189, 190, 190, 195, 207, 215, 233, 253, 270, 281, 311, 325, 339, 345, 366, 383], "permittivity_that_each_adds": [0.08, 0.0, 0.02, 0.05, 0.02, 0.06, 0.5, 0.15, 0.0, 0.06, 0.42, 1.39, 0.76, 0.24, 0.41, 0.85, 0.0, 0.33, 0.04, 0.03, 0.26, 0.32, 0.01, 0.42, 0.57, 0.16, 0.31, 0.72, 0.08, 0.18, 0.16, 0.02, 0.02], "other_optical_frequencies_cm-1": [55, 65, 70, 74, 78, 90, 100, 111, 122, 126, 137, 152, 158, 162, 167, 168, 173, 173, 174, 178, 188, 194, 194, 199, 201, 209, 237, 252, 269, 286, 314, 327, 337, 364, 365, 378], "highest_polar_longitudinal_frequency_cm-1": 389}, "measured": ["Measured: highest zone-centre phonon 364 cm⁻¹ (powder, FT-Raman spectroscopy)."], "structure": {"cell": {"a": 5.434, "b": 11.554, "c": 7.893, "beta": 91.65}, "sites": [["Li", "4e", 0.2357, 0.0862, 0.37], ["Li", "4e", 0.258, 0.7273, 0.3548], ["Te", "4e", 0.2837, 0.0874, 0.8172], ["S", "4e", 0.2294, 0.2445, 0.6238], ["S", "4e", 0.2561, 0.5718, 0.1303], ["S", "4e", 0.2826, 0.599, 0.6368]], "relaxed_in": "r²SCAN", "starting_structure": "a calculated one from the Materials Project"}, "ground_state": {"method": "r²SCAN", "program": "dft", "energy_above_hull_meV_per_atom": 0, "magnetic_order": "none"}, "notes_on_the_results": {"notes": ["The k-mesh may be coarse for the vibrations. It wasn't refined further, since a small error in their forces would change the static permittivity by under 4%.", "The least direct gap is only 1.40 eV in r²SCAN, whose gaps are usually too narrow, so the electronic permittivity and the figures that grow with it may be too large. In our tests r²SCAN's ε∞ was 7% above measurement in GaAs, but 29% in Cu₂O, whose band edge has d states.", "Of the 8.62 that the ions add to the mean permittivity, 1.39 comes from the vibration at 157 cm⁻¹ (kinetic energy 70% Li, 16% S and 13% Te), 0.85 from that at 174 cm⁻¹ (48% Li, 42% S and 10% Te) and 0.76 from that at 164 cm⁻¹ (90% Li). The lowest vibration that adds 0.1 or more is at 124 cm⁻¹ (78% S and 14% Li), and adds 0.50. The polar vibrations' mean frequency, weighted by what each adds and taken over inverse squares, is 177 cm⁻¹. That leaves out those under 82 cm⁻¹, which together add only 0.08.", "The lowest optical vibration's kinetic energy is 62% Te and 35% S, and the highest one's 75% S and 19% Te.", "The structure's symmetry forbids piezoelectricity."]}, "run_times": {"this_property": ["r²SCAN DFPT Γ-point phonons, permittivity and Born charges with their ground state (24 atoms, 48 k-points, 192-point k-mesh for the density and further k-points of its own for the field's response): 3.6 min on 16 vCPUs (AMD EPYC)."]}}